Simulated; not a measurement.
{"formula": "CHN5O3", "space_group": "Cc", "property": "orbital make-up of the electronic states", "method": {"name": "r²SCAN+rVV10, with Löwdin's projections of the states", "program": "our DFT code", "known_error": "In our tests on 61 crystals, our DFT code and VASP agreed within 0.05 eV on a centre and 1 point on a share nine times in ten, but another choice of orbitals often changes a share by 10 to 60% of itself, and typically moves a centre by 0.1 eV, or by 0.3 for an early metal's d and 0.7 for a metal's p."}, "notes": ["Our DFT code projects the states on free atoms' orbitals, made orthogonal by Löwdin's method, and our own script averages over energy, so counts and shares are approximate.", "A shell's centre is the mean energy of the middle 80% of its filled states, over all its element's atoms, and its marks are the means around their 10% and 90% points. Its count includes its share of the bonds, so a formally empty shell has one too.", "Energies are from the valence-band top, and states are counted down to −12 eV. A shell may have gaps between its marks, so its centre is a mean and needn't be a level. Weight in a distant band can pull a mark far out, and the centre too.", "The shares of the highest filled and the lowest empty state are means over any states that are degenerate with them. Those within 0.3 eV can differ, since a flatter band nearby can outweigh that state.", "The rest of the states lies in shells that aren't named, such as most elements' outer s, or in no orbital, as between the atoms.", "The remaining notes are on the crystal's structure and ground state.", "In a crystal of molecules, the gap in r²SCAN+rVV10 was typically 35 to 45% narrower than by G₀W₀ in our tests."], "caution": "Some of these results are doubtful; see the notes after them.", "values": {"filled_shells": {"C 2p": {"electrons_per_atom": 2.1, "centre_eV": -5.16, "lower_mark_eV": -10.9, "upper_mark_eV": -0.4}, "H 1s": {"electrons_per_atom": 0.4, "centre_eV": -7.69, "lower_mark_eV": -11.0, "upper_mark_eV": -2.7}, "N 2p": {"electrons_per_atom": 2.8, "centre_eV": -4.51, "lower_mark_eV": -9.5, "upper_mark_eV": -0.8}, "O 2p": {"electrons_per_atom": 4.4, "centre_eV": -2.86, "lower_mark_eV": -8.0, "upper_mark_eV": -0.3}}, "shares_within_0.3_eV_of_the_valence_band_top_percent": {"O 2p": 55, "N 2p": 30, "C 2p": 10, "the rest": 4}, "shares_within_0.3_eV_of_the_conduction_band_bottom_percent": {"N 2p": 47, "O 2p": 47, "C 2p": 3, "the rest": 2}, "shares_of_the_highest_filled_state_percent": {"O 2p": 55, "N 2p": 31, "C 2p": 9, "the rest": 4}, "shares_of_the_lowest_empty_state_percent": {"N 2p": 48, "O 2p": 47, "C 2p": 3, "the rest": 2}}, "structure": {"cell": {"a": 7.875, "b": 8.96, "c": 6.082, "beta": 99.42}, "sites": [["C", "4a", 0, 0.1403, 0], ["H", "4a", 0.0238, 0.3809, 0.2814], ["N", "4a", 0.1802, 0.13, 0.9855], ["N", "4a", 0.2451, 0.399, 0.4515], ["N", "4a", 0.2659, 0.2809, 0.5833], ["N", "4a", 0.3856, 0.4538, 0.3943], ["N", "4a", 0.4322, 0.2542, 0.6141], ["O", "4a", 0.0925, 0.4593, 0.3812], ["O", "4a", 0.2244, 0.027, 0.8769], ["O", "4a", 0.274, 0.2263, 0.0809]], "relaxed_in": "r²SCAN+rVV10", "starting_structure": "a measured one from the Crystallography Open Database"}, "ground_state": {"method": "r²SCAN+rVV10", "program": "our DFT code", "energy_above_hull_meV_per_atom": 694, "magnetic_order": "none"}, "notes_on_the_results": {"notes": ["What a shell has below the lowest energy that is counted, as in the 2s bands of N, O and F, is left out, so its count can be short. That limit may run through a band here, so the marks and centres of C 2p and H 1s may depend on it.", "The remaining notes are on the crystal's structure and ground state.", "Its volume ends 6% smaller than in the measured structure from which it began. The calculation leaves out thermal and zero-point expansion."]}, "run_times": {"this_property": ["Our DFT code, r²SCAN+rVV10 single point with density of states (20 atoms, 100 k-points, 900-point k-mesh for the density of states): 26 s on 16 vCPUs (AMD EPYC)."]}}